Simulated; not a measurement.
{"formula": "Pb2Cu3B4O11", "space_group": "P2/c", "property": "a calculation that gave no result", "of": {"calculation": "magnetocrystalline anisotropy", "settings": {"functional": "r2SCAN", "self-consistent": false}}, "method": {"name": "magnetocrystalline anisotropy, for the crystal as relaxed in r²SCAN+U (U = 3 eV on Cu)", "program": "dft"}, "notes": ["The remaining notes are on the crystal's structure and ground state.", "In our tests on ten oxides and oxychlorides of divalent Cu, the gap in r²SCAN with a U missed measured ones by 0.4 eV on average, and was from 1.0 too narrow to 0.4 too wide.", "r²SCAN+U can choose the wrong magnetic order, or give one to a crystal that really has none.", "Where Cu is beyond divalent, the gap and the moments can be false: r²SCAN with a U gave both to LaCuO₃, whose films are paramagnetic metals (Wang et al., arXiv:2504.07369, 2025)."], "caution": "The crystal's structure or ground state is in some doubt; see the notes after the results.", "structure": {"cell": {"a": 6.816, "b": 4.728, "c": 15.494, "beta": 109.05}, "sites": [["Pb", "4g", 0.2073, 0.4209, 0.192], ["Cu", "2a", 0, 0, 0], ["Cu", "4g", 0.2893, 0.476, 0.4406], ["B", "4g", 0.1391, 0.0108, 0.8395], ["B", "4g", 0.4638, 0.0523, 0.5958], ["O", "2e", 0, 0.1121, 0.25], ["O", "4g", 0.0897, 0.1745, 0.4083], ["O", "4g", 0.1003, 0.3019, 0.8489], ["O", "4g", 0.2773, 0.0676, 0.0888], ["O", "4g", 0.355, 0.0553, 0.3415], ["O", "4g", 0.4755, 0.2866, 0.546]], "relaxed_in": "r²SCAN+U (U = 3 eV on Cu)", "starting_structure": "a measured one from the Crystallography Open Database"}, "ground_state": {"method": "r²SCAN+U", "program": "dft", "energy_above_hull_meV_per_atom": 7, "magnetic_order": "ferrimagnetic", "kind_of_order_is_decided_in_this_method": false}, "notes_on_the_results": {"notes": ["The anisotropy is not settled, since second variation couldn't be solved, and self-consistent runs alone aren't made for an order of so low a symmetry. The finest k-mesh has 30 points, with a smearing of 0.05 eV.", "The remaining notes are on the crystal's structure and ground state.", "The magnetic order is undecided, since the lowest states are too close to rank with confidence.", "The gap depends on the order: in r²SCAN+U and on the same k-points, another state, with opposed spins and no net moment, has a gap that is 0.19 eV wider."]}, "run_times": {"this_calculation": ["r²SCAN single point with force-theorem magnetic anisotropy, stopped by an error (40 atoms, 30 k-points, spin-polarised): 2.8 min on 16 vCPUs (AMD EPYC).", "r²SCAN single point (40 atoms, 30 k-points, spin-polarised): 41 s on 16 vCPUs (AMD EPYC).", "pymatgen, Ewald sums of magnetic dipoles: 1 s on 4 vCPUs (AMD EPYC).", "Together these used 56 vCPU-minutes."]}}